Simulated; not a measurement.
{"formula": "Sc5Pd6Al", "space_group": "Immm", "property": "plasma frequency and Fermi velocity", "method": {"name": "r²SCAN", "program": "The DFT code and BoltzTraP2 26.3.1", "known_error": "In our tests on 28 metals, its plasma frequencies missed the measured ones by 13% in the median and were mostly too high, most of all in the magnets Fe and FeSn, at 1.7 and 2.6 times the measured."}, "notes": ["BoltzTraP2 interpolated the bands from 3306 irreducible k-points. The sums over the Fermi surface are at 300 K, without spin–orbit coupling. The plasma frequency is Drude's, unscreened. All electrons are taken to have one mean free path λ, which isn't calculated. Correlations that make electrons heavier are left out."], "values": {"plasma_frequency_eV": 4.78, "rms_fermi_velocity_1e5_m_per_s": 5.19, "resistivity_times_mean_free_path_1e-16_ohm_m2": 11.9, "lowest_plasma_frequency_eV": 4.22, "highest_plasma_frequency_eV": 5.54, "resistivity_times_mean_free_path_along_best_axis_1e-16_ohm_m2": 9.21, "resistivity_times_mean_free_path_along_worst_axis_1e-16_ohm_m2": 14.4}, "structure": {"cell": {"a": 4.609, "b": 6.499, "c": 13.812}, "sites": [["Sc", "2a", 0, 0, 0], ["Sc", "4i", 0, 0, 0.3366], ["Sc", "4j", 0.5, 0, 0.168], ["Pd", "4h", 0, 0.2473, 0.5], ["Pd", "8l", 0, 0.2549, 0.1624], ["Al", "2d", 0.5, 0, 0.5]], "relaxed_in": "r²SCAN", "starting_structure": "a calculated one from the Alexandria database"}, "ground_state": {"method": "r²SCAN", "program": "dft", "energy_above_hull_meV_per_atom": 24, "magnetic_order": "none"}, "notes_on_the_results": {"notes": ["The plasma frequency is 5.54 eV along b, 4.48 along a and 4.22 along c, with a root mean square of 4.78. On their own k-mesh, these sums have 0.56 states per eV and atom at the Fermi level.", "The resistivity times λ is 9.21 × 10⁻¹⁶ Ω m² along b, 13.3 along a and 14.4 along c, with a harmonic mean of 11.9."]}, "run_times": {"this_property": ["r²SCAN single point with band energies, 13 runs (12 atoms, 240 k-points): from 15 s (bands at 66 k-points) to 59 s (bands at 826 k-points) on 16 vCPUs, summing to 6.4 min.", "BoltzTraP2, band interpolation and Boltzmann transport, 4 runs (12 atoms, 9 bands): from 6 s (66 irreducible k-points) to 11 s (1,178 irreducible k-points) on 4 vCPUs (AMD EPYC), summing to 29 s.", "BoltzTraP2, band interpolation and Boltzmann transport (12 atoms, 9 bands, 3,306 irreducible k-points): 34 s on 32 vCPUs (Intel Xeon).", "Together these used 2.0 vCPU-hours."]}}